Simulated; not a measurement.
{"formula": "Ti3TeS8", "space_group": "R-3m", "property": "relaxed structure and formation energy", "method": {"name": "r²SCAN+rVV10", "program": "dft", "known_error": "On layered crystals in our tests, it missed measured formation enthalpies by 0.08 eV per atom and volumes by 1.9% on average. Its competing phases and elements may have used any of our builds. Put on one zero, their energies agreed within 0.13 meV per atom in nine of ten, but about one magnetic run in fifty ended in another state."}, "notes": ["A learned potential took the relaxation's first steps, and DFT finished it. No distortion of lower symmetry was looked for, except any that an order of spins or orbitals brings, so the crystal may be unstable against one.", "The values with spin–orbit coupling rest on a further run, with no atom moved. All the others leave it out.", "The hull is built from a list of measured and predicted phases of these elements, in the same method. Most of those were relaxed by a learned potential and then loosely by DFT, which in a few left the potential's cell as it was.", "In our tests the cohesive energies of 22 transition metals missed by 0.4 eV per atom on average, and a compound carries its elements' errors in proportion.", "A label such as S1 counts that element's sites, in the structure's order.", "The formation energy is relative to ω-Ti (lower in r²SCAN+rVV10 than its usual form), trigonal Te and orthorhombic S₈.", "Our list of phases has no other structure of this formula, so none was compared.", "Without spin–orbit coupling, a narrow gap in r²SCAN+rVV10 of a compound of Sb, Te, Hg or Tl can be too wide as well as too narrow."], "caution": "Some of these results are doubtful; see the notes after them.", "structure": {"cell": {"a": 7.069, "c": 17.687}, "sites": [["Ti", "9d", 0.5, 0, 0.5], ["Te", "3b", 0, 0, 0.5], ["S", "6c", 0, 0, 0.2442], ["S", "18h", 0.1582, 0.8418, 0.0871]], "relaxed_in": "r²SCAN+rVV10", "before_relaxation": {"source": "a calculated one from the Alexandria database", "space_group": "C2/m", "cell": {"a": 12.293, "b": 7.099, "c": 7.906, "beta": 122.1}, "sites": [["Ti", "2a", 0, 0, 0], ["Ti", "4e", 0.25, 0.25, 0], ["Te", "2b", 0, 0.5, 0], ["S", "4i", 0.2369, 0, 0.2055], ["S", "4i", 0.252, 0, 0.7881], ["S", "8j", 0.0153, 0.2367, 0.7881]]}}, "values": {"formation_energy_eV_per_atom": -1.093, "energy_above_hull_meV_per_atom": 60, "cohesive_energy_eV_per_atom": 4.58, "band_gap_eV": 0.6, "gap_is_direct": false, "least_direct_gap_eV": 0.74, "density_g_per_cm3": 3.43, "volume_Å3_per_atom": 21.26, "magnetic_order": "none", "formation_energy_with_spin_orbit_eV_per_atom": -1.089, "band_gap_with_spin_orbit_eV": 0.6, "least_direct_gap_with_spin_orbit_eV": 0.73, "dimensions_of_bonding": 2, "is_polar": false, "nearest_neighbours_Å": {"Ti–S": 2.44, "Te–S": 2.57}, "neighbours": {"Ti": "6 S (4 at 2.44 and 2 at 2.46 Å) [TiS₆ octahedron, angles 87 to 93°]", "Te": "6 S at 2.57 Å [TeS₆ octahedron]", "S1": "3 Ti at 2.46 Å", "S2": "2 Ti at 2.44 Å and 1 Te at 2.57 Å"}, "shortest_distances_of_other_pairs_Å": {"Ti–Ti": 3.53}, "lowest_mixture_of_other_formulas": [{"formula": "TiS3", "space_group": "P2_1/m", "share_of_atoms": 0.667, "formation_energy_eV_per_atom": -1.161, "structure_is_from": "the Materials Project"}, {"formula": "TiS2", "space_group": "P-3m1", "share_of_atoms": 0.25, "formation_energy_eV_per_atom": -1.515, "structure_is_from": "the Materials Project"}, {"formula": "Te", "share_of_atoms": 0.083}], "energy_above_that_mixture_meV_per_atom": 60}, "notes_on_the_results": {"notes": ["With a gap as narrow as this crystal's, r²SCAN+rVV10 can put the wrong valley lowest, as it does in Ge.", "The crystal's relaxation began in space group C2/m with 12 atoms in the primitive cell, and ended within 0.03 Å of the higher symmetry of space group R-3m.", "Through its 6 S, Ti shares edges with 4 Ti and 2 Te. Through its 6 S, Te shares edges with 6 Ti.", "The strongest bonds, judged by their lengths, form layers, and the shortest contact between those is S–S at 3.64 Å.", "No moments survive from a start with parallel spins.", "The band gap is indirect, from the zone-boundary point k = (0, 0.5, 1) to Γ. The least direct gap lies at Γ. Here k is in the reciprocal axes of the conventional cell."]}, "run_times": {"relaxation_and_ground_state": ["The learned potential PET-MAD, first guess at the structure, which DFT may not use (12 atoms): 47 s on 4 vCPUs (AMD EPYC).", "r²SCAN+rVV10 single point, 2 runs (12 atoms): 8 s (48 k-points) and 14 s (36 k-points, spin-polarised) on 4 vCPUs (AMD EPYC).", "r²SCAN+rVV10 single point (12 atoms, 6×6×6 k-mesh): 9 s on 16 vCPUs (AMD EPYC).", "r²SCAN+rVV10 relaxation, 2 runs (12 atoms): 11 s (144 k-points, 2 steps) and 14 s (4×4×4 k-mesh, 7 steps) on 16 vCPUs (AMD EPYC).", "r²SCAN+rVV10 single point with band energies, 2 runs (12 atoms, 108 k-points): 8 s (bands at 57 k-points) and 9 s (bands at 145 k-points) on 16 vCPUs (AMD EPYC).", "r²SCAN+rVV10+SOC single point with band energies (12 atoms, 48 k-points, bands at 9 k-points): 11 s on 16 vCPUs (AMD EPYC).", "Together these used 21 vCPU-minutes."]}}